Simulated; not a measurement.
{"formula": "V2Ni6Pt", "space_group": "C2/m", "property": "Bader charges", "method": {"name": "r²SCAN, with Bader's analysis of the density", "program": "our DFT code", "known_error": "In our tests on over 100 crystals, our DFT code's and VASP's mean charges of an element differed by 0.01 e in the median, and by about 0.3 e at most, in perchlorates, where our DFT code's match a calculation with all the electrons."}, "notes": ["Sites are numbered by element in the order of the structure's list, and are given only where an element's atoms differ by 0.05 e or more.", "A Bader charge is not an oxidation state: in a salt it's usually smaller, and in an alloy it also counts how the atoms share the space.", "Our own script averages the atoms' charges, and gives any maximum of the density on a bond between two like atoms of a non-metal or metalloid to those atoms.", "Electrons between the atoms, as in an electride, count as an atom's unless the density has a maximum there.", "The values leave out spin–orbit coupling."], "structure": {"cell": {"a": 8.092, "b": 3.534, "c": 7.611, "beta": 109.26}, "sites": [["V", "4i", 0.3218, 0, 0.7622], ["Ni", "4i", 0.0028, 0, 0.3382], ["Ni", "4i", 0.3331, 0, 0.1189], ["Ni", "4i", 0.3342, 0, 0.4474], ["Pt", "2a", 0, 0, 0]], "relaxed_in": "r²SCAN", "starting_structure": "a calculated one from the Alexandria database"}, "values": {"mean_charges_e": {"V": 1.2, "Ni": -0.23, "Pt": -1.01}, "charges_of_unlike_sites_e": {"Ni1": -0.21, "Ni2": -0.17, "Ni3": -0.31}, "mean_basin_volumes_Å3": {"V": 9.1, "Ni": 11.2, "Pt": 17.3}}, "ground_state": {"method": "r²SCAN", "program": "our DFT code", "energy_above_hull_meV_per_atom": 33, "magnetic_order": "none"}, "run_times": {"this_property": ["Our DFT code, r²SCAN single point with Bader charges (9 atoms, 864 k-points): 17 s on 16 vCPUs (AMD EPYC)."]}}